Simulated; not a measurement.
{"formula": "BaLuAgSe2S", "space_group": "Cmcm", "property": "refractive index and optical absorption", "method": {"name": "r²SCAN+rVV10 by independent particles, moved to HSE06's gap, without excitons, local fields, phonons or spin–orbit coupling", "program": "dft", "known_error": "In our tests on 54 crystals with direct gaps over 1.2 eV, it missed the refractive index measured below the gap by 3% on average, while Abbe numbers were about a quarter too high, and absorption near the edge was often only half the measured."}, "notes": ["The onsets share the error of HSE06's gap. In our tests on 80 compounds of Cu or Ag, HSE06 missed the measured gap by 0.35 eV on average, and was usually too narrow.", "Coordinates of k are in the reciprocal axes of the conventional cell.", "The remaining notes are on the crystal's structure and ground state.", "r²SCAN+rVV10 puts Cu's and Ag's filled d levels too high, so such a compound's gap is typically 0.6 to 1.1 eV too narrow, and can close."], "values": {"refractive_index_at_long_wavelengths": 2.53, "electronic_permittivity": 6.4, "refractive_index_at_589_nm": 2.69, "refractive_index_at_589_nm_by_polarisation": {"along a": 2.73, "along b": 2.66, "along c": 2.69}, "birefringence_at_long_wavelengths": 0.053, "birefringence_at_589_nm": 0.074, "abbe_number": null, "onset_of_direct_absorption_at_1_per_μm_eV": 2.73, "onset_above_band_gap_eV": 0.58, "onset_of_direct_absorption_at_10_per_μm_eV": 3.79, "direct_absorption_at_589_nm_per_μm": 0, "efficiency_of_an_ideal_solar_cell_0.5_μm_thick_by_direct_absorption_percent": 6.3}, "structure": {"cell": {"a": 4.171, "b": 13.891, "c": 10.327}, "sites": [["Ag", "4c", 0, 0.4704, 0.25], ["Ba", "4c", 0, 0.7422, 0.25], ["Lu", "4a", 0, 0, 0], ["Se", "8f", 0, 0.363, 0.0449], ["S", "4c", 0, 0.0722, 0.25]], "relaxed_in": "r²SCAN+rVV10", "starting_structure": "a calculated one from the Open Quantum Materials Database"}, "ground_state": {"method": "r²SCAN+rVV10", "program": "dft", "energy_above_hull_meV_per_atom": 3, "magnetic_order": "none"}, "notes_on_the_results": {"notes": ["Every transition is moved up by 0.56 eV, which makes the least direct gap 2.57 eV, as in HSE06. The band gap in HSE06 is 2.15 eV, and without phonons nothing is absorbed between the two.", "The transition across r²SCAN+rVV10's least direct gap, at the zone-boundary point k = (0, 1, 0), is weak: its Kane energy 2|p|²/m is 0.05 eV, as a mean over polarisations (0.15 along a, 0.00 along b and 0.00 along c). The first transition at that point whose mean Kane energy is 1 eV or more lies 1.43 eV higher.", "Some polarisation reaches 1 per μm at 2.63 eV, and at 3.28 eV all of them do, a spread of 0.65 eV. By axis, it is first reached at 2.63 eV along a, 3.03 eV along b and 3.28 eV along c.", "Up to 10 eV, the mean ε₂, smoothed by 0.1 eV, has a peak of 12 at 4.6 eV.", "The mean index rises by 0.1570 from 656 to 486 nm, for an Abbe number of 10.8, which doesn't count, since the crystal absorbs at or near those wavelengths.", "Sunlight (AM1.5G) offers 11.6 mA/cm² above the band gap of 2.15 eV, of which a film 500 nm thick on a mirror, with no reflection at its front, absorbs 3.8 by direct transitions. With only the radiative loss of a perfect absorber with that gap, a film's efficiency would be 6.3%. With so indirect a gap a real film also absorbs with a phonon's help, as silicon does, and could be far more efficient."]}, "run_times": {"this_property": ["HSE06 single point (12 atoms, 48 k-points): 52 s on 16 vCPUs (Intel Xeon).", "r²SCAN+rVV10 single point with independent-particle optics (12 atoms, 81 k-points, 167 bands, k·p interpolation between the k-points): 80 s on 4 vCPUs (AMD EPYC).", "r²SCAN+rVV10 single point with independent-particle optics (12 atoms, 81 k-points, 1 k-point for the optics, 42 empty bands): 30 s on 4 vCPUs (AMD EPYC).", "Together these used 21 vCPU-minutes."]}}